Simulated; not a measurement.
{"formula": "YMg5Rh6", "space_group": "Cmmm", "property": "surface energy and work function", "of": {"face": "(1 0 0)", "termination": "YMg5Rh6, with YMg5Rh6 at 2.22 Å beneath it as cut"}, "method": {"name": "r²SCAN on a slab", "program": "dft", "known_error": "In our r²SCAN tests, work functions were 0.2 eV too low on average and up to 0.7 (37 faces of 16 crystals), and five elements' mean surface energies within 21% of measurement; compounds' are untested."}, "notes": ["The surface stress is rough: in our test on one face of a metal, it went from 0.8 to 1.9 N/m with the mesh and the thickness.", "The cut breaks 23.7 Mg–Rh (2.68 to 2.75 Å), 14.2 Rh–Rh (3.08 to 3.17 Å), 9.5 Mg–Mg (3.07 to 3.14 Å), 4.7 Y–Mg (3.18 Å) and 4.7 Y–Rh (2.77 Å) bonds per nm², for the two new faces together.", "The slab is bare and stoichiometric. A learned potential (PET-OMat) chose its cut and starting positions, from which r²SCAN relaxed it. A reconstruction may have been missed, and no other thickness was tried."], "values": {"surface_energy_J_per_m2": 1.61, "work_function_eV": 4.07, "tensile_surface_stress_averaged_over_directions_N_per_m": 1.7, "outer_atoms_move_out_from_slab_middle_A": {"Y": 0.24, "Mg": 0.02, "Rh": {"least": -0.18, "greatest": -0.07}}}, "structure": {"cell": {"a": 4.447, "b": 13.326, "c": 6.322}, "sites": [["Y", "2a", 0, 0, 0], ["Mg", "2d", 0, 0, 0.5], ["Mg", "4i", 0, 0.3294, 0], ["Mg", "4j", 0, 0.3334, 0.5], ["Rh", "4l", 0, 0.5, 0.2623], ["Rh", "8n", 0, 0.1698, 0.2569]], "relaxed_in": "r²SCAN", "starting_structure": "a calculated one from the Alexandria database", "slab": {"atoms": 60, "thickness_A": 11.1, "surface_cell": {"a": 6.32, "b": 13.33, "gamma": 90.0}}}, "ground_state": {"method": "r²SCAN", "program": "dft", "energy_above_hull_meV_per_atom": 1, "magnetic_order": "none"}, "run_times": {"this_property": ["The learned potential PET-OMat, first guess at the structure, which DFT may not use (12 atoms): 11 s on 4 vCPUs (AMD EPYC).", "The learned potential PET-OMat, screening and relaxations of candidate slabs, 3 runs (at most 112 atoms): from 30 s (1 face) to 4.9 min (14 faces) on 16 vCPUs (AMD EPYC), summing to 6.3 min.", "r²SCAN relaxation in a fixed cell, 5 runs (cell with vacuum): from 28 s (24 atoms, 54 k-points, 4 steps) to 74 s (48 atoms, 27 k-points, 4 steps) on 16 vCPUs (Intel Xeon), summing to 4.3 min.", "r²SCAN single point, 9 runs: from 24 s (12 atoms, 1,144 k-points) to 2.9 min (48 atoms, 65 k-points, cell with vacuum) on 16 vCPUs (Intel Xeon), summing to 10 min.", "Together these used 5.6 vCPU-hours.", "These runs were for 5 cuts of its faces together."]}}